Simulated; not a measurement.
{"material": "amorphous SiO₂/largely crystalline HfO₂ with an oxide layer of 75% Li and 25% Al", "family": "dipole layers between amorphous silica and largely crystalline hafnia", "design": {"dopant": "Al", "codopant": "Li", "share": 75}, "added_cations_1e14_per_cm2": {"Al": 1.81, "Li": 5.44}, "method": "Learned potentials made this structure. NEP89 quenched the two films, and PET-MAD relaxed them, and then, with every mass set to 25 u, melted the middle of the stack at 5000 K, held it at 3200 K for 4.5 ps, cooled it to 1400 K in 9 ps and then to 100 K, and relaxed it. r²SCAN at 500 eV (PAW, Γ point, dipole correction) then relaxed it for up to 12 steps, towards 0.12 eV/Å. Atoms tagged 0 stayed where the potentials put them, and those tagged 2 moved as one body. The undoped stacks' and crystalline oxides' values were calculated beforehand in the DFT code, with the same PAW files. A threshold shift is the vacuum step of a blank, which is the same stack with a layer of HfO₂, less this stack's.", "check_against_measurements": "This method missed its check: for six elements, differences between mean shifts were 0.32 V off, where 0.25 was allowed and predicting no change gives 0.44. That supports a large change's direction, and not its size. The other quantities are unchecked. Measured with Al alone, in other stacks: +40 mV for each 10¹⁴/cm² (Suarez-Segovia et al., IEEE Electron Device Letters), and +0.12 V for 0.56 nm of its oxide (Zheng et al., IEEE Transactions on Electron Devices, 2022). No measured shift was compared for Li.", "limits": "There is no silicon channel, gate metal or fixed charge, and the layer was put at the interface by hand. The potentials have no explicit long-range electrostatics. PET-MAD's energies favour large dipoles more than r²SCAN's do, so it probably exaggerates differences between layers. The slab's free faces can set its gap. The melt's height is fixed by an assumed volume for each oxide, which the added thickness mostly repeats.", "note": "This is one small glass. Its step scatters from glass to glass by 0.6 to 1.2 V, depending on the layer, so only the mean of many is a prediction. A state's shares are as the DFT code divides it among the atoms, and another division would give other shares.", "zero_of_the_shifts": "The blank only adds HfO₂ to HfO₂, which should shift nothing, yet its vacuum step lies 0.26 ± 0.05 V from that of the stack with no layer, for an unknown cause. So the zero of these shifts is unsure by about that much, and those from the blank were mostly more negative than the measured ones.", "threshold_shift_of_all_cells_V": {"mean": -0.633, "standard_error": 0.081, "cells": 126, "mean_from_the_stack_with_no_layer": -0.372}, "r2SCAN": {"vacuum_step_hafnia_less_silica_eV": 0.793, "slab_gap_eV": 3.366, "highest_filled_state_shares": {"Si": 0.0, "O": 0.94, "Hf": 0.05, "Al": 0.0, "Li": 0.0}, "lowest_empty_state_shares": {"Si": 0.24, "O": 0.69, "Hf": 0.0, "Al": 0.0, "Li": 0.06}, "threshold_shift_V": -2.272, "largest_force_left_eV_per_angstrom": 0.103, "dopants": {"Al": {"effective_coordination_number": 4.25, "oxygen_bond_angstrom": 1.797, "share_of_its_oxygens_on_Si": 0.5, "share_of_its_oxygens_on_Hf": 0.62}, "Li": {"effective_coordination_number": 3.09, "oxygen_bond_angstrom": 2.024, "share_of_its_oxygens_on_Si": 0.78, "share_of_its_oxygens_on_Hf": 0.5}}, "Si_O_Si_bridges": 43, "oxygens_on_one_Si": 11, "O_O_bonds": 0}, "structure_from_the_learned_potentials": {"cell_angstrom": [10.5, 10.5, 28.0], "elements": "Si O Si O O O O O O Si O O Si O O O Si O O O Si O O O Si O O O O O Si O Si Si Si Si Si Si O O O O O Si Si O O O Si O O Si O Si Si O O Si O Si O O O O Si O O O O O Si O O Hf O O O O O O O O Hf Hf O Hf O O Hf O O O O O O O O O Hf Hf Hf Hf Hf Hf Hf O Hf O O O O O Hf Hf Hf Hf O O O Hf O O O Hf O O O Hf O O O O O Hf Hf O O O O Hf O Hf O O O Al O Al O Li Li Li Li O Li O Li O", "tags": "00101001100001000111111100000101000011100011011011010110011001000110111021122122111211212121211222121211122111121121221122221122221212211212122111111111111111", "positions_angstrom": [[4.132, 8.754, 6.084], [2.688, 8.373, 5.382], [9.467, 10.022, 12.673], [7.721, 10.191, 6.445], [6.044, 8.217, 10.893], [3.812, 10.216, 6.691], [1.936, 1.716, 6.202], [3.577, 3.237, 10.245], [3.859, 8.805, 12.29], [5.612, 3.394, 6.795], [0.353, 2.418, 8.292], [10.269, 0.332, 6.798], [8.254, 7.881, 8.619], [9.329, 3.02, 10.433], [8.756, 3.938, 8.054], [3.432, 5.638, 8.502], [9.342, 2.672, 8.885], [3.185, 0.635, 11.245], [9.554, 7.352, 14.345], [5.324, 1.652, 10.117], [4.574, 7.713, 11.364], [6.023, 4.354, 10.879], [9.506, 4.543, 14.285], [1.37, 6.3, 10.089], [0.407, 1.832, 6.753], [3.043, 1.366, 8.471], [9.001, 9.326, 8.602], [4.945, 4.82, 6.372], [0.233, 7.231, 5.703], [8.22, 9.124, 12.026], [9.237, 6.753, 6.142], [3.578, 7.684, 10.073], [8.638, 3.799, 6.427], [2.546, 6.866, 9.127], [3.883, 5.871, 6.947], [1.753, 7.31, 6.229], [0.443, 8.035, 14.0], [8.03, 3.736, 14.308], [2.778, 0.052, 13.888], [9.83, 2.774, 5.926], [2.514, 5.866, 6.052], [5.71, 3.415, 8.4], [1.636, 7.049, 13.488], [2.553, 9.619, 15.249], [7.04, 8.724, 6.226], [9.851, 0.83, 11.755], [0.22, 8.965, 12.623], [8.46, 1.379, 8.407], [5.256, 3.3, 9.943], [6.642, 4.236, 13.393], [4.424, 7.41, 6.972], [7.517, 7.815, 11.436], [5.634, 8.903, 5.421], [6.185, 5.276, 12.253], [9.73, 2.462, 11.948], [9.16, 6.843, 7.765], [8.917, 5.226, 5.714], [3.667, 1.552, 10.01], [8.338, 7.277, 10.095], [3.354, 1.25, 6.903], [6.888, 8.104, 7.747], [8.468, 2.67, 12.952], [7.098, 3.296, 6.13], [4.581, 2.198, 6.391], [8.854, 0.055, 7.557], [1.024, 9.023, 15.172], [5.264, 0.384, 13.166], [1.863, 7.658, 7.849], [7.368, 6.426, 12.261], [4.807, 6.255, 12.141], [3.831, 10.427, 12.65], [8.114, 7.74, 5.479], [9.139, 1.521, 22.564], [5.856, 5.141, 16.445], [5.27, 8.634, 18.756], [6.33, 1.519, 22.614], [9.14, 5.023, 22.562], [0.128, 0.604, 17.31], [1.4, 3.27, 20.803], [3.896, 8.52, 22.565], [7.644, 4.919, 15.545], [7.972, 5.05, 18.832], [9.684, 1.245, 15.674], [10.434, 10.268, 22.191], [5.387, 7.09, 16.841], [4.102, 3.203, 18.465], [3.89, 1.526, 22.56], [2.65, 6.417, 16.901], [7.768, 1.521, 21.091], [5.274, 1.369, 18.662], [3.931, 6.769, 20.605], [5.631, 10.227, 16.643], [9.146, 8.522, 22.565], [7.895, 2.368, 15.38], [3.61, 8.395, 15.077], [3.887, 5.024, 22.566], [6.329, 5.019, 22.615], [3.925, 3.277, 20.605], [3.007, 6.392, 14.958], [5.184, 6.77, 22.191], [6.719, 8.566, 17.364], [2.519, 5.021, 21.089], [9.211, 3.548, 18.575], [9.406, 6.736, 18.401], [3.97, 6.873, 18.471], [6.65, 3.27, 20.802], [10.437, 6.77, 22.187], [2.722, 3.226, 17.091], [1.704, 4.769, 15.006], [8.088, 1.738, 18.754], [10.279, 3.202, 16.962], [9.176, 3.269, 20.608], [1.397, 4.736, 17.297], [3.906, 10.227, 18.429], [7.767, 5.021, 21.091], [6.65, 1.405, 17.242], [9.179, 10.269, 20.607], [1.081, 5.021, 22.612], [7.982, 8.497, 18.975], [9.513, 10.014, 18.502], [1.08, 1.519, 22.618], [6.336, 8.522, 22.617], [6.654, 10.269, 20.799], [5.18, 3.271, 22.189], [5.089, 5.066, 18.347], [2.851, 10.417, 16.618], [6.655, 6.772, 20.804], [5.187, 10.269, 22.189], [1.404, 10.271, 20.803], [3.93, 10.267, 20.608], [9.062, 10.483, 14.145], [9.18, 6.772, 20.605], [2.769, 1.421, 19.008], [2.523, 8.522, 21.091], [2.516, 1.521, 21.092], [10.32, 6.0, 16.688], [2.708, 5.013, 18.999], [1.406, 6.772, 20.797], [8.095, 7.136, 16.763], [10.43, 3.269, 22.191], [8.132, 10.28, 16.979], [7.772, 8.521, 21.092], [1.087, 8.519, 22.614], [2.791, 8.542, 18.972], [4.617, 5.313, 14.938], [9.053, 6.117, 15.486], [0.007, 8.376, 18.428], [0.611, 3.745, 14.119], [0.549, 3.38, 12.298], [1.479, 7.595, 11.671], [5.1, 9.871, 14.878], [10.105, 6.074, 9.491], [6.886, 1.268, 13.249], [0.088, 4.996, 18.918], [1.826, 1.505, 17.282], [0.513, 2.076, 14.606], [1.817, 4.23, 10.957], [5.645, 3.114, 16.847]]}, "structure_after_r2SCAN": {"cell_angstrom": [10.5, 10.5, 28.0], "elements": "Si O Si O O O O O O Si O O Si O O O Si O O O Si O O O Si O O O O O Si O Si Si Si Si Si Si O O O O O Si Si O O O Si O O Si O Si Si O O Si O Si O O O O Si O O O O O Si O O Hf O O O O O O O O Hf Hf O Hf O O Hf O O O O O O O O O Hf Hf Hf Hf Hf Hf Hf O Hf O O O O O Hf Hf Hf Hf O O O Hf O O O Hf O O O Hf O O O O O Hf Hf O O O O Hf O Hf O O O Al O Al O Li Li Li Li O Li O Li O", "tags": "00101001100001000111111100000101000011100011011011010110011001000110111021122122111211212121211222121211122111121121221122221122221212211212122111111111111111", "positions_angstrom": [[4.132, 8.754, 6.084], [2.688, 8.373, 5.382], [9.302, 10.137, 12.575], [7.721, 10.191, 6.445], [5.924, 8.343, 10.878], [3.812, 10.216, 6.691], [1.936, 1.716, 6.202], [3.509, 3.31, 10.188], [3.56, 8.833, 12.136], [5.612, 3.394, 6.795], [0.353, 2.418, 8.292], [10.269, 0.332, 6.798], [8.254, 7.881, 8.619], [9.249, 3.103, 10.393], [8.756, 3.938, 8.054], [3.432, 5.638, 8.502], [9.342, 2.672, 8.885], [3.044, 0.718, 11.192], [9.257, 7.397, 14.124], [5.258, 1.735, 10.17], [4.451, 7.81, 11.272], [5.917, 4.532, 10.744], [9.206, 4.619, 14.136], [1.415, 6.338, 10.149], [0.407, 1.832, 6.753], [3.043, 1.366, 8.471], [9.001, 9.326, 8.602], [4.945, 4.82, 6.372], [0.233, 7.231, 5.703], [8.083, 9.252, 11.877], [9.237, 6.753, 6.142], [3.606, 7.792, 9.891], [8.638, 3.799, 6.427], [2.546, 6.866, 9.127], [3.883, 5.871, 6.947], [1.753, 7.31, 6.229], [0.176, 8.052, 13.86], [7.734, 3.778, 14.161], [2.48, 0.098, 13.736], [9.83, 2.774, 5.926], [2.514, 5.866, 6.052], [5.71, 3.415, 8.4], [1.387, 7.086, 13.36], [2.234, 9.676, 15.101], [7.04, 8.724, 6.226], [9.757, 0.929, 11.676], [0.036, 9.06, 12.528], [8.46, 1.379, 8.407], [5.188, 3.373, 9.921], [6.379, 4.281, 13.241], [4.424, 7.41, 6.972], [7.39, 7.902, 11.404], [5.634, 8.903, 5.421], [6.001, 5.386, 12.162], [9.589, 2.546, 11.916], [9.16, 6.843, 7.765], [8.917, 5.226, 5.714], [3.611, 1.629, 10.008], [8.241, 7.294, 10.1], [3.354, 1.25, 6.903], [6.888, 8.104, 7.747], [8.261, 2.745, 12.82], [7.098, 3.296, 6.13], [4.581, 2.198, 6.391], [8.854, 0.055, 7.557], [0.723, 9.041, 15.044], [5.064, 0.286, 13.127], [1.863, 7.658, 7.849], [7.182, 6.533, 12.244], [4.627, 6.35, 12.034], [3.612, 10.452, 12.583], [8.114, 7.74, 5.479], [8.687, 1.602, 22.362], [5.612, 5.257, 16.406], [4.87, 8.738, 18.588], [5.878, 1.6, 22.413], [8.688, 5.104, 22.36], [-0.221, 0.704, 17.212], [0.948, 3.351, 20.601], [3.443, 8.6, 22.364], [7.344, 4.936, 15.4], [7.498, 5.128, 18.533], [9.35, 1.383, 15.596], [9.982, 10.349, 21.989], [4.988, 7.18, 16.703], [3.695, 3.283, 18.277], [3.438, 1.607, 22.358], [2.261, 6.528, 16.745], [7.315, 1.602, 20.89], [4.862, 1.448, 18.458], [3.479, 6.85, 20.404], [5.267, 10.298, 16.446], [8.694, 8.603, 22.363], [7.503, 2.388, 15.167], [3.309, 8.466, 14.926], [3.435, 5.104, 22.364], [5.877, 5.1, 22.414], [3.473, 3.358, 20.404], [2.752, 6.444, 14.854], [4.732, 6.851, 21.989], [6.314, 8.658, 17.191], [2.067, 5.102, 20.888], [8.766, 3.639, 18.371], [8.982, 6.828, 18.2], [3.574, 6.978, 18.307], [6.198, 3.351, 20.6], [9.985, 6.851, 21.985], [2.295, 3.309, 16.92], [1.403, 4.864, 14.904], [7.666, 1.818, 18.549], [9.792, 3.256, 16.727], [8.724, 3.35, 20.406], [1.019, 4.854, 17.142], [3.488, 10.313, 18.269], [7.315, 5.102, 20.889], [6.243, 1.488, 17.05], [8.727, 10.35, 20.405], [0.628, 5.102, 22.411], [7.574, 8.557, 18.772], [9.114, 10.094, 18.33], [0.628, 1.6, 22.417], [5.884, 8.603, 22.415], [6.201, 10.35, 20.597], [4.728, 3.352, 21.987], [4.67, 5.154, 18.222], [2.488, 10.511, 16.443], [6.203, 6.852, 20.603], [4.735, 10.35, 21.988], [0.951, 10.352, 20.601], [3.478, 10.348, 20.406], [8.748, 10.614, 13.993], [8.728, 6.853, 20.403], [2.353, 1.507, 18.809], [2.07, 8.602, 20.89], [2.064, 1.602, 20.89], [9.944, 6.106, 16.508], [2.272, 5.105, 18.805], [0.954, 6.853, 20.595], [7.669, 7.2, 16.522], [9.978, 3.35, 21.99], [7.778, 10.372, 16.787], [7.32, 8.602, 20.891], [0.635, 8.6, 22.412], [2.372, 8.627, 18.766], [4.381, 5.388, 14.858], [8.704, 6.183, 15.285], [-0.414, 8.45, 18.226], [0.318, 3.824, 14.056], [0.385, 3.502, 12.252], [1.556, 7.907, 11.674], [4.803, 9.774, 14.748], [10.074, 6.079, 9.793], [6.842, 1.064, 13.43], [-0.367, 5.064, 18.726], [1.474, 1.58, 17.101], [0.195, 2.134, 14.47], [1.765, 4.41, 11.079], [5.288, 3.232, 16.711]]}, "run_times": ["melt and quench of 2 cells with the learned potential PET-MAD, 64 runs (158 atoms): 1,994 to 8,509 s each on 4 vCPUs (AMD EPYC, Intel Xeon).", "r²SCAN relaxation, 126 runs (158 atoms): 89 to 1,089 s each on 16 vCPUs (AMD EPYC, Intel Xeon).", "HSE06 single point, 4 runs (158 atoms): 384 to 628 s each on 16 vCPUs (AMD EPYC, Intel Xeon)."]}